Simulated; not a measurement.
{"step": "MoO2Br2* + H* → MoO2Br* + HBr*", "face": "tetragonal MoSi₂(112)", "about": "Part of a network of reactions for the thermal atomic layer deposition of MoSi2 on itself. The slab was cut from the crystal at rev-vdW-DF2's lattice (a = 3.215, c = 7.867 Å), and is 8.3 Å thick, with its lowest 57% of atoms held and Si outermost. In rev-vdW-DF2 it had the lowest surface energy of 19 endings of 9 low-index faces that aren't polar, each in its smallest cell, at chemical potentials midway between those of the film's equilibria with its two neighbouring solids. In rev-vdW-DF2's tests of this slab with Cl, CO and an adatom, a finer k-mesh than the energies' moved an energy of adsorption by up to 0.02 eV (1.8%), a wider cell (where the site was the same) by 0.03 eV (2.3%), and more held layers by 0.09 eV (7.4%), where the percentages are of those energies' mean size. Its outer atoms shift off their symmetric places, in patterns that lie within 0.02 eV a cell of one another. The film is taken to be this form of the crystal, though it may grow in another, or be amorphous.", "method": "Plane-wave PAW DFT in our DFT code. rev-vdW-DF2 made the structures and vibrations, from starts that learned potentials proposed, and r²SCAN+rVV10, optB88-vdW and RPBE are single points on those structures. optB88-vdW is close kin to rev-vdW-DF2, so their agreement shows little, and RPBE has no dispersion, so it binds large fragments too weakly. A star marks what is adsorbed. Each fragment is alone in its cell on a clean face, where a film that grows is crowded and rough. Energies are electronic, with no zero-point energy unless they say so. The slab is Mo24Si60, with its lowest 48 atoms held, in a cell of 1.24 nm² by 25 Å, with a dipole correction. Its k-mesh is 2×2 shifted for structures and 3×3 for energies, which are extrapolated from a Gaussian smearing of 0.2 eV. Each energy had a search for lower electronic states. rev-vdW-DF2's also tested for a magnet, and the other methods have spin only where it found one. Wavenumbers are with the slab held still, so by the reduced mass the stretch of a bond to one of its atoms is too low, by up to about half where that atom is much the lighter. Reactants and products are each at their lowest found, and apart, from runs that aren't among those timed here. For a metal complex that any cycle doses, a whole silane, H2, O2, O3 and N2O, that is only among the forms in which it lands from the gas. Atoms count as bonded within 1.22 times the sum of their covalent radii plus 0.1 Å, and hollows of different stacking aren't told apart.", "search": "The learned potential PET-MAD began 18 scans and 40 guesses with the bonds half made, and refined the lowest, which it also tried at 24 other places. Another learned potential climbed from 32 copies of the lowest tops. DFT tried 3 of the lowest paths, and a lower one may exist. Moves between sites and conformers are taken to be faster than the step. One calculator jumped between all these structures, which is the likely cause of any warning on its trajectory's energy.", "known_errors": ["Against 15 barriers of small molecules on Ru, Rh, Ir and NiAl, derived from measurements (three are those of functionals that match molecular beams, one of them RPBE), the mean absolute error was 0.41 eV (46% of the mean size) in rev-vdW-DF2, 0.50 (55%) in r²SCAN+rVV10, 0.35 (39%) in optB88-vdW and 0.16 (18%) in RPBE. On average rev-vdW-DF2 put the 7 from the gas 0.56 eV (77%) too low, the 5 splittings on the surface 0.29 eV (31%) too low and the 3 recombinations 0.28 eV (22%) too high. In rev-vdW-DF2, 29 differences between them of over 0.2 eV (0.87 on average) were 58% off, and 86% had the right sign. So rev-vdW-DF2 missed our pass mark (0.2 eV and 25%, with differences under 50% off and 85% right in sign). RPBE met it. Trends between faces are barely tested. No measured case had a halogen, a precursor or a large ligand, or was on Mo or a silicide.", "In all 26 whole reactions that were checked against tabulated enthalpies (of metal halides, carbonyls and RuO₄), all four methods put the way from the gaseous precursor to the film too far uphill, by a mean 1.6 to 1.9 eV a molecule (47% to 57% of the mean size). Their spread doesn't show this error, and how it's shared among the steps is unknown.", "A random 162 steps were searched again on PET-MAD alone, about three times as hard and from another seed. In rev-vdW-DF2 its top was over 0.1 eV lower (about 14% of a typical barrier) in 24, and that much higher in 11. Only 10 of the lower ones were converged saddles that lead to the products, and those were at most 0.5 eV lower.", "As a test of the program alone, VASP made r²SCAN+rVV10 single points on the same structures for 1099 steps of smaller fragments without spin. Its barriers differed from our DFT code's by a mean 0.004 eV (0.6% of their mean size), and by at most 0.03."], "outcome": "The top is a saddle that was converged on DFT's forces, with a negative curvature along its mode. DFT relaxations from its two sides gave the structures before and after it. Those could stop at 0.05 eV/Å, so either may be a shelf and no true minimum. The Mo–Br distance is already 3.33 Å in the minimum before this saddle, which is past what counts as a bond. DFT also followed that first stretch, and its top lies 1.00 eV lower in rev-vdW-DF2.", "top_above_the_reactants_eV": {"rev-vdW-DF2": 1.26, "r²SCAN+rVV10": 1.36, "optB88-vdW": 1.29, "RPBE": 1.15, "range": "0.21 eV, 17% of their mean size (0.10 eV without RPBE)"}, "reaction_energy_eV": {"rev-vdW-DF2": 0.71, "r²SCAN+rVV10": 0.69, "optB88-vdW": 0.82, "RPBE": 0.43, "range": "0.39 eV, 59% of their mean size (0.13 eV without RPBE)", "signs": "agree"}, "rates": {"about": "By transition-state theory, at kT/h over the highest in free energy of the top and the two sides, with no tunnelling, diffusion or count of equivalent paths. Where two fragments meet, a constant is per site, and is to be multiplied by both coverages. The adsorbate's atoms vibrate harmonically on a rigid slab, with imaginary modes and those under 50 cm⁻¹ raised to that, which understates the entropy of what is loosely bound.", "°C": [200, 300, 400], "forward": {"rev-vdW-DF2_zero_point_change_to_the_top_eV": -0.11, "rev-vdW-DF2_prefactor_over_the_top_at_300_°C_per_s": "1.6e+13", "log10_rate_constant_per_s": {"rev-vdW-DF2": [0.9, 3.1, 4.7], "r²SCAN+rVV10": [-0.1, 2.3, 3.9], "optB88-vdW": [0.6, 2.9, 4.5], "RPBE": [2.1, 4.1, 5.5], "range": [2.2, 1.8, 1.6], "range_without_RPBE": [1.0, 0.8, 0.8]}}, "backward": {"rev-vdW-DF2_zero_point_change_to_the_top_eV": -0.07, "rev-vdW-DF2_prefactor_over_the_top_at_300_°C_per_s": "1.4e+12", "log10_rate_constant_per_s": {"rev-vdW-DF2": [7.0, 7.9, 8.6], "r²SCAN+rVV10": [5.8, 6.9, 7.7], "optB88-vdW": [7.9, 8.6, 9.2], "RPBE": [5.2, 6.5, 7.3], "range": [2.7, 2.1, 1.9], "range_without_RPBE": [2.1, 1.7, 1.5]}}}, "in_rev-vdW-DF2": {"apart": {"MoO2Br2*": "Mo to 1 Mo and 3 Si; Br to 1 Si; O to 1 Si (×2)", "H*": "H to 1 Si", "MoO2Br*": "Mo to 2 Mo and 5 Si; O to 1 Si (×2)", "HBr*": "no bond to the slab"}, "along_the_path": {"before": {"eV_against_the_top_on_the_structures_mesh": -1.01, "parting_Mo1–Br3_Å": 3.33, "forming_Br3–H6_Å": 3.23, "bonded": "Mo to 1 Mo and 3 Si; Br to 1 Si; O to 1 Si (×2); H to 1 Si"}, "top": {"eV_against_the_top_on_the_structures_mesh": 0.0, "parting_Mo1–Br3_Å": 3.7, "forming_Br3–H6_Å": 1.75, "bonded": "Mo to 1 Mo and 3 Si; O to 1 Si (×2); H to 1 Si"}, "after": {"eV_against_the_top_on_the_structures_mesh": -0.2, "parting_Mo1–Br3_Å": 4.07, "forming_Br3–H6_Å": 1.46, "bonded": "Mo to 1 Mo and 3 Si; O to 1 Si (×2)"}}, "at_the_top": {"bonds_to_the_slab_Å": {"Mo1–Mo(s)": [2.54], "Mo1–Si(s)": [2.56, 2.74, 2.77], "O4–Si(s)": [1.66], "O5–Si(s)": [1.73], "H6–Si(s)": [1.78]}, "own_bonds_Å": {"Mo1–Br2": 2.5, "Mo1–O4": 1.98, "Mo1–O5": 1.86, "Br3–H6": 1.75}, "bader_charge_e": -2.02, "bader_charges_e": {"Mo1": 1.36, "Br2": -0.42, "Br3": -0.37, "O4": -1.33, "O5": -1.24, "H6": -0.01}, "work_function_eV": {"clean": 4.58, "with_it": 5.49}, "d_band_centre_of_the_bonded_atoms_when_clean_eV": -0.28, "largest_move_of_a_slab_atom_Å": 0.34, "wavenumbers_cm-1": "709i 33 40 56 61 100 122 153 172 211 240 255 493 501 563 651 660 750", "structure_Å": "Mo1 0.00 0.00 1.28; Br2 -1.72 1.18 2.66; Br3 2.22 -2.73 2.42; O4 -0.98 -1.68 1.67; O5 1.68 0.66 1.75; H6 2.13 -4.24 1.52; Mo(s) 0.34 -0.58 -1.17; Si(s) -0.60 1.87 -0.36; Si(s) 2.38 0.77 0.17; Si(s) -1.08 -2.27 0.13; Si(s) 1.93 -5.34 0.13"}}, "doubts": ["Some of these results are doubtful; see the notes after them."], "notes_on_the_results": {"doubts": ["MoO2Br* moves distant atoms of the slab by up to 0.41 Å, so its energy may include a change of the face itself."]}, "run_times": ["a search for a fragment's poses with the learned potential PET-MAD (89 atoms): 1,101 s on 16 vCPUs (AMD EPYC).", "a search for a step's saddles with the learned potential PET-MAD (90 atoms): 2,872 s on 16 vCPUs (AMD EPYC).", "rev-vdW-DF2 search for a saddle and its ends in our DFT code, with the learned potential PET-MAD choosing the steps, 3 runs (90 atoms): 455 to 5,969 s each on 16 vCPUs (AMD EPYC).", "rev-vdW-DF2 relaxation of a slab in our DFT code (84 atoms): 23 s on 16 vCPUs (AMD EPYC).", "rev-vdW-DF2 single point on a slab in our DFT code, with a search for lower electronic states, 3 runs (84 to 90 atoms): 16 to 201 s each on 16 vCPUs (AMD EPYC).", "r²SCAN+rVV10 single point on a slab in our DFT code, with a search for lower electronic states, 2 runs (84 to 90 atoms): 92 to 124 s each on 16 vCPUs (AMD EPYC).", "optB88-vdW single point on a slab in our DFT code, with a search for lower electronic states, 2 runs (84 to 90 atoms): 29 to 57 s each on 16 vCPUs (AMD EPYC).", "RPBE single point on a slab in our DFT code, with a search for lower electronic states, 2 runs (84 to 90 atoms): 37 to 41 s each on 16 vCPUs (AMD EPYC).", "searches for saddles and their ends with a learned potential, and not DFT (90 atoms): 37 s on one shared H100.", "rev-vdW-DF2 force constants of an adsorbate by finite differences in our DFT code (90 atoms): 550 s on 16 vCPUs (AMD EPYC)."]}